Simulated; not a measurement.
{"formula": "Y2ScInS6", "space_group": "R3", "property": "piezoelectric response", "method": {"name": "r²SCAN, from the Berry phases and stresses of strained cells, the Born charges and the vibrations at Γ, at 0 K", "program": "dft", "known_error": "In our tests of r²SCAN on three crystals like wurtzite, d₃₃ was 2 to 20% from the measured one, and a soft crystal's coefficients, or those whose electrons' and atoms' parts largely cancel, can be much further off."}, "notes": ["The coefficients are the independent ones of one domain, in Voigt's notation, with x along a and y in the plane of a and b. e is for a held strain, and d for a free crystal. Both change sign in the inverted crystal.", "The remaining notes are on the crystal's structure and ground state.", "The gap in r²SCAN is typically 20 to 30% too narrow, by our tests."], "caution": "Some of these results are doubtful; see the notes after them.", "values": {"largest_longitudinal_e_C_per_m2": 0.55, "largest_longitudinal_d_pC_per_N": 5.6, "largest_shear_d_pC_per_N": 9.5, "size_of_hydrostatic_d_pC_per_N": 5.6, "largest_longitudinal_g_mV_m_per_N": 33.5, "largest_thickness_coupling_k2_percent": 1.6, "largest_shear_thickness_coupling_k2_percent": 1.1, "largest_clamped_film_e31f_C_per_m2": 0.22, "largest_harvesting_figure_GPa": 0.3, "e_C_per_m2": {"e11": -0.08, "e14": 0.05, "e15": 0.21, "e22": 0.07, "e31": 0.34, "e33": 0.55}, "d_pC_per_N": {"d11": -2.1, "d14": 1.8, "d15": 8.1, "d22": 1.3, "d31": 0.4, "d33": 4.9}, "elastic_constants_GPa": {"C11": 120, "C12": 69.5, "C13": 55.7, "C33": 103, "C44": 27.6, "C14": 0.6, "C15": 3.2}}, "structure": {"cell": {"a": 6.731, "c": 17.961}, "sites": [["Y", "3a", 0, 0, 0], ["Y", "3a", 0, 0, 0.4954], ["Sc", "3a", 0, 0, 0.6978], ["In", "3a", 0, 0, 0.2024], ["S", "9b", 0.0415, 0.348, 0.7683], ["S", "9b", 0.0427, 0.684, 0.2684]], "relaxed_in": "r²SCAN", "starting_structure": "a calculated one from the Alexandria database"}, "ground_state": {"method": "r²SCAN", "program": "dft", "energy_above_hull_meV_per_atom": 52, "magnetic_order": "none"}, "notes_on_the_results": {"notes": ["The longitudinal e is largest in size along c, at +0.55 C/m². Of that, −0.05 comes from the electrons with the atoms held, and +0.60 from the atoms' shifts, to which the vibration at 151 cm⁻¹ (70% S and 21% Y, by kinetic energy) gives +0.63.", "A plate's most nearly longitudinal thickness vibration has a coupling k² of up to 1.6%, with the plate's normal along c. Along it, the static permittivity with the cell held is 20.1, and the stiffness against stretching is 103 GPa. A shear thickness vibration's k² is up to 1.1%, with the normal along (x, y, z) = (−0.57, 0.81, 0.13). Its motion is along (x, y, z) = (0.18, −0.05, 0.98), with an e of 0.22 C/m² in size and a stiffness at zero field of 26.8 GPa. The static permittivity along that normal is 17.6.", "In a film that its substrate holds in the plane, the transverse coefficient e₃₁,f, which is the charge on its faces for a stretch in the plane, is up to 0.22 C/m² in size, with the film's normal along (x, y, z) = (0.28, 0.95, 0.13). With that normal, e₃₁,f is −0.22 C/m² for a stretch along (x, y, z) = (0.88, −0.30, 0.37), against −0.06 for one across that. Of the −0.22, −0.02 comes from the electrons with the atoms held, and −0.20 from the atoms' shifts, to which the vibration at 178 cm⁻¹ (78% S and 14% Sc, by kinetic energy) gives −0.22. The harvesting figure e₃₁,f²/ε is up to 0.30 GPa, with the normal along (x, y, z) = (0.28, 0.95, 0.12), where the film's relative permittivity is 17.8.", "In size, the largest longitudinal d is 5.6 pC/N, along (x, y, z) = (0.25, 0.70, 0.67). The largest voltage coefficient g of a plate with electrodes on its faces, which is d over the free crystal's permittivity, both along its normal, is 33.5 mV m/N, along (x, y, z) = (0.27, 0.75, 0.61). The largest shear coefficient of any cut is 9.5 pC/N in size, with the field along (x, y, z) = (0.78, 0.63, 0.05), and the shear in a plane that contains the field. The hydrostatic coefficient, which is the polarisation that an equal pressure on all sides gives, is 5.6 pC/N in size. For a field along the polar axis, in whichever sense gives the larger result, the least of the three principal strain coefficients is 0.4 pC/N. That is no further from zero than its error of 0.8 pC/N, so its sign isn't settled."]}, "run_times": {"this_property": ["r²SCAN DFPT Γ-point phonons, permittivity and Born charges with their ground state (10 atoms, 4×4×4 k-mesh, further k-points of its own for the field's response): 39 s on 16 vCPUs (Intel Xeon).", "r²SCAN single point with Berry-phase polarisation, 5 runs (10 atoms, 4×4×4 k-mesh): 14 to 46 s each on 4 vCPUs (Intel Xeon), summing to 2.9 min.", "Together these used 22 vCPU-minutes."]}}